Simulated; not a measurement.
{"formula": "EuBS3O12", "space_group": "C2/c", "property": "a calculation that gave no result", "of": {"calculation": "magnetocrystalline anisotropy", "settings": {"functional": "r2SCAN", "self-consistent": true}}, "method": {"name": "magnetocrystalline anisotropy, for the crystal as relaxed in r²SCAN", "program": "dft"}, "notes": ["The remaining notes are on the crystal's structure and ground state.", "r²SCAN puts Eu's filled 4f levels too high, which narrows the gap of a compound of divalent Eu or closes it, and its volume can be 5% too small. It also binds trivalent Eu too weakly, by about 0.6 eV for each Eu atom beyond its usual error, in our test against measurement.", "Beside the open 4f shell of trivalent Ce, Eu or Yb, the gap in r²SCAN usually opens at the 4f levels, and was 4 to 8 times too narrow in our tests on five oxides.", "r²SCAN can choose the wrong magnetic order, or give one to a crystal that really has none."], "caution": "The crystal's structure or ground state is in some doubt; see the notes after the results.", "structure": {"cell": {"a": 13.626, "b": 11.512, "c": 11.149, "beta": 93.5}, "sites": [["Eu", "8f", 0.1871, 0.0493, 0.1559], ["B", "8f", -0.0006, 0.3302, 0.9716], ["S", "8f", 0.0775, 0.1506, 0.4194], ["S", "8f", 0.1275, 0.4862, 0.0769], ["S", "8f", 0.1375, 0.2017, 0.8623], ["O", "8f", 0.0213, 0.1208, 0.1261], ["O", "8f", 0.0338, 0.2489, 0.8836], ["O", "8f", 0.0417, 0.4316, 0.5961], ["O", "8f", 0.0776, 0.2778, 0.4624], ["O", "8f", 0.0795, 0.3673, 0.0604], ["O", "8f", 0.111, 0.0795, 0.5215], ["O", "8f", 0.1202, 0.1089, 0.7753], ["O", "8f", 0.1493, 0.1512, 0.328], ["O", "8f", 0.1766, 0.4821, 0.4708], ["O", "8f", 0.1812, 0.16, 0.9769], ["O", "8f", 0.186, 0.4796, 0.1881], ["O", "8f", 0.1938, 0.2973, 0.8152]], "relaxed_in": "r²SCAN", "starting_structure": "a measured one from the Crystallography Open Database"}, "ground_state": {"method": "r²SCAN", "program": "dft", "energy_above_hull_meV_per_atom": 0, "magnetic_order": "ferromagnetic", "kind_of_order_is_decided_in_this_method": false}, "notes_on_the_results": {"notes": ["The anisotropy is not settled, since the spins' response to spin–orbit coupling comes out unstable. An unstable response may be the method's fault, or the calculated collinear order may be no minimum.", "The remaining notes are on the crystal's structure and ground state.", "Its Eu has a moment of about 6 μB, which marks it as trivalent, or nearly so. The real trivalent ion has no moment in its ground state, since its orbital moment, which is left out here, cancels its spin. r²SCAN also puts its one empty majority-spin 4f level at or just above the Fermi level, which closes any real gap or makes it far too narrow.", "The magnetic order is undecided, since the lowest states are too close to rank with confidence."]}, "run_times": {"this_calculation": ["r²SCAN single point with force-theorem magnetic anisotropy, stopped by an error, 3 runs (68 atoms, 18 k-points, spin-polarised): 6.8 to 9.5 min each on 16 vCPUs (AMD EPYC), summing to 25 min."]}}